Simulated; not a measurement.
{"material": "amorphous SiO₂/largely crystalline HfO₂ with an oxide layer of Lu", "family": "dipole layers between amorphous silica and largely crystalline hafnia", "design": {"dopant": "Lu", "codopant": null, "share": 50}, "added_cations_1e14_per_cm2": {"Lu": 7.26}, "method": "Learned potentials made this structure. NEP89 quenched the two films, and PET-MAD relaxed them, and then, with every mass set to 25 u, melted the middle of the stack at 5000 K, held it at 3200 K for 4.5 ps, cooled it to 1400 K in 9 ps and then to 100 K, and relaxed it. r²SCAN at 500 eV (PAW, Γ point, dipole correction) then relaxed it for up to 12 steps, towards 0.12 eV/Å. Atoms tagged 0 stayed where the potentials put them, and those tagged 2 moved as one body. The undoped stacks' and crystalline oxides' values were calculated beforehand in the DFT code, with the same PAW files. A threshold shift is the vacuum step of a blank, which is the same stack with a layer of HfO₂, less this stack's.", "check_against_measurements": "This method missed its check: for six elements, differences between mean shifts were 0.32 V off, where 0.25 was allowed and predicting no change gives 0.44. That supports a large change's direction, and not its size. The other quantities are unchecked. No measured shift was compared for Lu.", "limits": "There is no silicon channel, gate metal or fixed charge, and the layer was put at the interface by hand. The potentials have no explicit long-range electrostatics. PET-MAD's energies favour large dipoles more than r²SCAN's do, so it probably exaggerates differences between layers. The slab's free faces can set its gap. The melt's height is fixed by an assumed volume for each oxide, which the added thickness mostly repeats.", "note": "This is one small glass. Its step scatters from glass to glass by 0.6 to 1.2 V, depending on the layer, so only the mean of many is a prediction. A state's shares are as the DFT code divides it among the atoms, and another division would give other shares.", "zero_of_the_shifts": "The blank only adds HfO₂ to HfO₂, which should shift nothing, yet its vacuum step lies 0.26 ± 0.05 V from that of the stack with no layer, for an unknown cause. So the zero of these shifts is unsure by about that much, and those from the blank were mostly more negative than the measured ones. This layer's mean shift is negative from the blank and positive from the stack with no layer, so the calculation doesn't show which way it moves a threshold.", "threshold_shift_of_all_cells_V": {"mean": -0.252, "standard_error": 0.076, "cells": 128, "mean_from_the_stack_with_no_layer": 0.013}, "r2SCAN": {"vacuum_step_hafnia_less_silica_eV": -1.843, "slab_gap_eV": 4.197, "highest_filled_state_shares": {"O": 0.94, "Si": 0.03, "Hf": 0.0, "Lu": 0.03}, "lowest_empty_state_shares": {"O": 0.4, "Si": 0.0, "Hf": 0.6, "Lu": 0.0}, "threshold_shift_V": 0.166, "largest_force_left_eV_per_angstrom": 0.089, "dopants": {"Lu": {"effective_coordination_number": 5.01, "oxygen_bond_angstrom": 2.194, "share_of_its_oxygens_on_Si": 0.52, "share_of_its_oxygens_on_Hf": 0.65}}, "Si_O_Si_bridges": 37, "oxygens_on_one_Si": 22, "O_O_bonds": 0}, "structure_from_the_learned_potentials": {"cell_angstrom": [10.5, 10.5, 29.0], "elements": "O O O O Si O O Si Si Si O O Si O O O O Si Si O O O O O Si Si O Si O O O O O Si Si Si O Si Si Si Si O O O O O O Si O O O O O O O O O O Si Si Si O O Si O O Si O O O Si O O O Hf O O Hf O O O Hf O O Hf O Hf Hf O O O O Hf Hf Hf O O O Hf Hf O O O O O O O Hf Hf Hf Hf O O Hf Hf O O O O Hf O O Hf Hf O Hf O Hf O O O Hf O O O O O O Hf O O O O O Lu Lu O Lu O O Lu O O Lu O Lu O O Lu O Lu O O O", "tags": "01001011111001110110111010011010100000000111001001101010000100000110111021211212122221222112111221122222221111111222111112112112121212122222121111111111111111111111", "positions_angstrom": [[6.782, 2.084, 7.391], [7.494, 7.134, 11.608], [2.41, 1.189, 8.189], [6.141, 0.869, 5.152], [2.9, 6.747, 13.61], [6.708, 7.78, 6.42], [10.09, 1.025, 12.57], [10.476, 1.661, 11.132], [9.317, 6.178, 9.081], [5.251, 0.744, 11.093], [1.366, 3.078, 14.178], [4.824, 8.987, 5.273], [7.979, 6.825, 6.838], [5.527, 4.845, 11.881], [4.722, 6.221, 9.647], [9.986, 7.2, 10.209], [10.348, 5.186, 8.073], [2.443, 0.426, 9.608], [8.779, 3.533, 15.227], [9.706, 1.882, 7.794], [0.103, 3.265, 11.346], [3.778, 0.569, 10.454], [8.427, 5.197, 10.023], [5.014, 4.557, 7.589], [4.574, 3.561, 11.511], [10.426, 5.354, 6.458], [1.465, 5.712, 6.006], [9.143, 7.382, 11.59], [2.145, 9.375, 9.233], [2.702, 5.34, 8.284], [3.64, 7.762, 12.525], [10.083, 3.88, 5.902], [9.407, 8.876, 12.141], [9.359, 0.531, 8.628], [7.016, 2.098, 5.779], [4.957, 0.007, 5.88], [5.346, 5.989, 5.33], [6.513, 0.741, 8.248], [1.21, 9.049, 7.912], [5.143, 7.518, 5.94], [9.977, 2.309, 6.248], [9.09, 4.898, 16.109], [0.284, 9.775, 14.187], [2.202, 7.638, 14.736], [9.336, 6.486, 5.963], [7.905, 10.429, 8.267], [1.363, 1.077, 10.603], [2.366, 6.455, 7.157], [0.948, 1.643, 5.913], [5.356, 10.057, 12.178], [6.214, 0.868, 9.816], [7.331, 5.355, 7.027], [6.941, 5.804, 14.191], [8.602, 1.874, 5.439], [4.089, 3.67, 9.962], [1.222, 7.476, 7.702], [6.362, 3.542, 5.378], [3.753, 7.246, 6.803], [2.174, 0.802, 6.593], [5.548, 5.861, 15.046], [5.979, 4.816, 6.308], [10.334, 9.829, 8.187], [5.356, 10.391, 7.477], [4.13, 4.898, 8.905], [1.809, 9.721, 6.564], [4.197, 5.93, 14.194], [2.891, 2.535, 13.774], [3.577, 0.885, 5.772], [9.34, 1.063, 10.154], [1.896, 5.726, 12.892], [9.554, 10.095, 13.18], [8.545, 7.534, 8.158], [7.696, 5.604, 22.022], [9.151, 3.923, 19.331], [2.445, 6.723, 22.318], [1.124, 4.702, 18.9], [7.799, 6.631, 17.985], [9.447, 1.472, 22.32], [9.18, 9.196, 19.392], [7.694, 8.13, 21.83], [9.896, 10.473, 16.539], [4.195, 4.14, 23.418], [4.186, 2.883, 21.835], [5.945, 8.096, 23.781], [2.444, 1.475, 22.32], [7.369, 2.745, 15.456], [5.947, 6.722, 22.313], [4.194, 9.389, 23.416], [2.448, 5.289, 23.848], [9.493, 1.544, 20.212], [2.052, 0.118, 16.431], [0.692, 8.13, 21.832], [9.824, 0.356, 18.491], [4.382, 2.985, 19.692], [5.682, 9.143, 16.864], [5.948, 5.288, 23.842], [0.693, 2.881, 21.837], [0.662, 7.413, 17.772], [0.413, 4.436, 12.886], [5.946, 1.472, 22.318], [9.446, 2.845, 23.79], [2.442, 8.097, 23.788], [5.945, 0.036, 23.845], [2.446, 0.038, 23.846], [4.194, 0.358, 22.026], [7.694, 2.88, 21.834], [7.635, 9.056, 16.29], [0.777, 0.917, 15.146], [7.673, 2.546, 19.547], [0.614, 8.088, 19.657], [7.699, 7.872, 19.624], [4.206, 9.18, 15.52], [6.264, 3.56, 18.517], [0.695, 9.385, 23.417], [7.696, 9.385, 23.415], [9.446, 0.035, 23.847], [9.719, 2.22, 15.535], [4.155, 7.32, 17.826], [5.902, 6.857, 20.162], [0.56, 3.111, 19.731], [2.458, 7.389, 20.151], [7.696, 0.355, 22.028], [4.271, 8.167, 19.638], [8.029, 0.65, 15.881], [9.444, 8.094, 23.784], [2.508, 0.802, 18.295], [6.03, 0.554, 16.322], [7.697, 4.138, 23.415], [5.945, 7.176, 15.977], [9.444, 5.288, 23.844], [3.934, 2.137, 17.909], [0.696, 4.137, 23.421], [2.491, 1.954, 20.121], [5.944, 2.848, 23.786], [2.507, 0.924, 13.701], [0.696, 0.354, 22.027], [0.697, 5.602, 22.028], [2.444, 2.847, 23.792], [9.447, 6.721, 22.315], [4.187, 8.132, 21.832], [6.2, 9.02, 18.878], [4.194, 5.606, 22.027], [9.62, 6.136, 12.578], [3.73, 9.711, 18.427], [8.034, 7.004, 15.826], [2.464, 8.345, 16.685], [4.098, 4.816, 19.365], [3.767, 9.677, 13.571], [0.714, 1.883, 18.129], [1.138, 9.953, 19.135], [9.887, 5.545, 18.155], [3.209, 3.312, 12.373], [5.405, 4.766, 16.209], [5.386, 2.63, 16.38], [8.232, 10.476, 14.001], [5.588, 5.627, 18.182], [5.938, 1.708, 20.264], [8.081, 1.318, 17.994], [7.733, 4.96, 12.092], [5.446, 2.216, 11.794], [5.336, 7.015, 11.356], [9.039, 3.899, 13.64], [4.045, 2.705, 14.824], [9.521, 6.779, 20.129]]}, "structure_after_r2SCAN": {"cell_angstrom": [10.5, 10.5, 29.0], "elements": "O O O O Si O O Si Si Si O O Si O O O O Si Si O O O O O Si Si O Si O O O O O Si Si Si O Si Si Si Si O O O O O O Si O O O O O O O O O O Si Si Si O O Si O O Si O O O Si O O O Hf O O Hf O O O Hf O O Hf O Hf Hf O O O O Hf Hf Hf O O O Hf Hf O O O O O O O Hf Hf Hf Hf O O Hf Hf O O O O Hf O O Hf Hf O Hf O Hf O O O Hf O O O O O O Hf O O O O O Lu Lu O Lu O O Lu O O Lu O Lu O O Lu O Lu O O O", "tags": "01001011111001110110111010011010100000000111001001101010000100000110111021211212122221222112111221122222221111111222111112112112121212122222121111111111111111111111", "positions_angstrom": [[6.782, 2.084, 7.391], [7.644, 7.146, 11.636], [2.41, 1.189, 8.189], [6.141, 0.869, 5.152], [3.091, 6.721, 13.603], [6.708, 7.78, 6.42], [10.189, 1.048, 12.542], [10.535, 1.674, 11.097], [9.341, 6.18, 9.068], [5.287, 0.75, 11.093], [1.521, 3.101, 14.184], [4.824, 8.987, 5.273], [7.979, 6.825, 6.838], [5.649, 4.846, 11.839], [4.733, 6.216, 9.638], [10.064, 7.184, 10.165], [10.348, 5.186, 8.073], [2.484, 0.409, 9.599], [9.01, 3.478, 15.196], [9.706, 1.882, 7.794], [0.193, 3.28, 11.29], [3.823, 0.523, 10.451], [8.452, 5.203, 10.008], [5.014, 4.557, 7.589], [4.662, 3.585, 11.491], [10.426, 5.354, 6.458], [1.465, 5.712, 6.006], [9.288, 7.373, 11.583], [2.165, 9.365, 9.218], [2.702, 5.34, 8.284], [3.819, 7.735, 12.52], [10.083, 3.88, 5.902], [9.616, 8.861, 12.112], [9.359, 0.531, 8.628], [7.016, 2.098, 5.779], [4.957, 0.007, 5.88], [5.346, 5.989, 5.33], [6.513, 0.741, 8.248], [1.21, 9.049, 7.912], [5.143, 7.518, 5.94], [9.977, 2.309, 6.248], [9.336, 4.84, 16.07], [0.55, 9.795, 14.092], [2.398, 7.612, 14.736], [9.336, 6.486, 5.963], [7.905, 10.429, 8.267], [1.412, 1.065, 10.586], [2.366, 6.455, 7.157], [0.948, 1.643, 5.913], [5.448, 10.076, 12.178], [6.234, 0.9, 9.809], [7.331, 5.355, 7.027], [7.142, 5.732, 14.138], [8.602, 1.874, 5.439], [4.125, 3.669, 9.958], [1.222, 7.476, 7.702], [6.362, 3.542, 5.378], [3.753, 7.246, 6.803], [2.174, 0.802, 6.593], [5.77, 5.838, 15.011], [5.979, 4.816, 6.308], [10.334, 9.829, 8.187], [5.356, 10.391, 7.477], [4.13, 4.898, 8.905], [1.809, 9.721, 6.564], [4.391, 5.919, 14.202], [3.042, 2.576, 13.775], [3.577, 0.885, 5.772], [9.369, 1.078, 10.149], [2.065, 5.725, 12.894], [9.766, 10.086, 13.145], [8.545, 7.534, 8.158], [8.018, 5.547, 21.969], [9.453, 3.852, 19.285], [2.766, 6.666, 22.266], [1.429, 4.602, 18.817], [8.097, 6.571, 17.927], [9.768, 1.414, 22.267], [9.496, 9.126, 19.377], [8.016, 8.073, 21.777], [10.16, 10.4, 16.492], [4.516, 4.082, 23.366], [4.508, 2.826, 21.783], [6.267, 8.039, 23.729], [2.766, 1.417, 22.267], [7.597, 2.7, 15.414], [6.268, 6.665, 22.261], [4.516, 9.332, 23.364], [2.769, 5.232, 23.796], [9.806, 1.469, 20.157], [2.319, 0.032, 16.383], [1.014, 8.072, 21.78], [10.126, 0.274, 18.448], [4.694, 2.899, 19.638], [5.938, 9.107, 16.834], [6.27, 5.231, 23.79], [1.015, 2.823, 21.785], [0.95, 7.32, 17.742], [0.599, 4.415, 12.836], [6.268, 1.415, 22.266], [9.768, 2.787, 23.738], [2.764, 8.039, 23.735], [6.267, -0.021, 23.792], [2.768, -0.019, 23.794], [4.516, 0.3, 21.974], [8.016, 2.823, 21.782], [7.904, 9.012, 16.299], [1.01, 0.882, 15.152], [7.977, 2.472, 19.481], [0.919, 8.011, 19.615], [8.01, 7.811, 19.566], [4.457, 9.125, 15.491], [6.56, 3.479, 18.444], [1.017, 9.328, 23.364], [8.018, 9.327, 23.363], [9.768, -0.022, 23.794], [9.936, 2.164, 15.528], [4.451, 7.253, 17.799], [6.221, 6.794, 20.114], [0.869, 3.029, 19.67], [2.77, 7.327, 20.106], [8.018, 0.298, 21.976], [4.589, 8.108, 19.598], [8.272, 0.598, 15.868], [9.766, 8.036, 23.732], [2.809, 0.73, 18.234], [6.27, 0.514, 16.299], [8.019, 4.081, 23.362], [6.206, 7.159, 15.906], [9.766, 5.23, 23.792], [4.192, 2.101, 17.844], [1.018, 4.08, 23.369], [2.796, 1.868, 20.07], [6.266, 2.79, 23.734], [2.7, 0.963, 13.696], [1.018, 0.296, 21.974], [1.019, 5.545, 21.976], [2.766, 2.79, 23.739], [9.769, 6.664, 22.262], [4.508, 8.075, 21.78], [6.508, 8.949, 18.839], [4.516, 5.549, 21.975], [9.782, 6.113, 12.541], [4.064, 9.666, 18.39], [8.292, 6.97, 15.767], [2.74, 8.276, 16.683], [4.436, 4.738, 19.375], [3.89, 9.653, 13.583], [1.014, 1.801, 18.065], [1.45, 9.857, 19.051], [10.176, 5.47, 18.1], [3.304, 3.374, 12.374], [5.641, 4.746, 16.179], [5.615, 2.598, 16.312], [8.451, 10.394, 14.003], [5.894, 5.558, 18.161], [6.256, 1.638, 20.218], [8.372, 1.226, 17.964], [7.884, 4.922, 12.096], [5.488, 2.219, 11.79], [5.486, 7.016, 11.304], [9.255, 3.863, 13.62], [4.218, 2.748, 14.802], [9.828, 6.7, 20.074]]}, "run_times": ["melt and quench of 2 cells with the learned potential PET-MAD, 64 runs (164 atoms): 2,737 to 4,659 s each on 4 vCPUs (AMD EPYC, Intel Xeon).", "r²SCAN relaxation, 128 runs (164 atoms): 130 to 1,307 s each on 16 vCPUs (AMD EPYC, Intel Xeon).", "HSE06 single point, 4 runs (164 atoms): 473 to 563 s each on 16 vCPUs (AMD EPYC)."]}